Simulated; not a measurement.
{"formula": "Sr5In2Al3Sn", "space_group": "P-6m2", "property": "plasma frequency and Fermi velocity", "method": {"name": "r²SCAN", "program": "The DFT code and BoltzTraP2 26.3.1", "known_error": "In our tests on 28 metals, its plasma frequencies missed the measured ones by 13% in the median and were mostly too high, most of all in the magnets Fe and FeSn, at 1.7 and 2.6 times the measured."}, "notes": ["BoltzTraP2 interpolated the bands from 150 irreducible k-points. The sums over the Fermi surface are at 300 K, without spin–orbit coupling. The plasma frequency is Drude's, unscreened. All electrons are taken to have one mean free path λ, which isn't calculated. Correlations that make electrons heavier are left out."], "structure": {"cell": {"a": 5.875, "c": 11.062}, "sites": [["Sr", "1a", 0, 0, 0], ["Sr", "2h", "1/3", "2/3", 0.3284], ["Sr", "2i", "2/3", "1/3", 0.1902], ["In", "2g", 0, 0, 0.3013], ["Al", "3k", 0.8234, 0.1766, 0.5], ["Sn", "1c", "1/3", "2/3", 0]], "relaxed_in": "r²SCAN", "starting_structure": "a calculated one, made by putting other elements into a structure from the Materials Project or the Crystallography Open Database and relaxing it with the learned potential PET-OMat"}, "values": {"plasma_frequency_eV": 2.37, "rms_fermi_velocity_1e5_m_per_s": 4.01, "resistivity_times_mean_free_path_1e-16_ohm_m2": 37.3, "lowest_plasma_frequency_eV": 2.31, "highest_plasma_frequency_eV": 2.4, "resistivity_times_mean_free_path_along_best_axis_1e-16_ohm_m2": 34.5, "resistivity_times_mean_free_path_along_worst_axis_1e-16_ohm_m2": 44.6}, "ground_state": {"method": "r²SCAN", "program": "dft", "energy_above_hull_meV_per_atom": 17, "magnetic_order": "none"}, "notes_on_the_results": {"notes": ["The plasma frequency is 2.40 eV in the ab plane and 2.31 along c, with a root mean square of 2.37. On their own k-mesh, these sums have 0.40 states per eV and atom at the Fermi level.", "The resistivity times λ is 34.5 × 10⁻¹⁶ Ω m² in the ab plane and 44.6 along c, with a harmonic mean of 37.3."]}, "run_times": {"this_property": ["r²SCAN single point with band energies (11 atoms, 196 k-points, bands at 30 k-points): 22 s on 4 vCPUs (AMD EPYC).", "r²SCAN single point with band energies, 4 runs (11 atoms, 196 k-points): from 12 s (bands at 64 k-points) to 31 s (bands at 320 k-points) on 16 vCPUs (AMD EPYC), summing to 79 s.", "BoltzTraP2, band interpolation and Boltzmann transport, 3 runs (11 atoms, 4 bands): from 2 s (64 irreducible k-points) to 3 s (150 irreducible k-points) on 4 vCPUs (AMD EPYC), summing to 8 s.", "Together these used 23 vCPU-minutes."]}}